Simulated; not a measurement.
{"formula": "FrTl5F6", "space_group": "C2/m", "property": "spin–orbit splittings at the band edges", "method": {"name": "r²SCAN with spin–orbit coupling", "program": "dft", "known_error": "In our tests on 11 semiconductors with no atom heavier than tellurium, r²SCAN's split-off energies were typically 5% under the measured ones (in Carrier and Wei, arXiv:cond-mat/0403409), while its gaps are usually too narrow, and its spin splittings have had only one test against measurement (Sakano et al., arXiv:1205.3005)."}, "notes": ["The bands, and so the gap, were made self-consistent with spin–orbit coupling, with no atom moved.", "The crystal has an inversion, which with time reversal keeps every level twofold, so no band's spins are split.", "Coordinates of k are in the reciprocal axes of the conventional cell.", "The remaining notes are on the crystal's structure and ground state.", "Nearly all the compounds of Fr from which the hull is built are copies of like elements' compounds, so a missing competing phase is likelier than usual.", "Without spin–orbit coupling, the gap in r²SCAN of a halide of Tl or Pb is typically about 10% too narrow.", "With spin–orbit coupling a gap in r²SCAN is usually too narrow, so it needn't be nearer the real one than the gap without."], "values": {"r²SCAN_gap_without_the_coupling_eV": 3.34, "r²SCAN_gap_with_the_coupling_eV": 3.17, "valence_top_at": "zone-boundary point k = (0.5, 0.5, −0.5)", "conduction_bottom_at": "zone-boundary point k = (0, 1, 0)", "valence_spin_splitting_meV": 0, "valence_spin_splitting_coefficient_α_eV_Å": 0, "conduction_spin_splitting_meV": 0, "conduction_spin_splitting_coefficient_α_eV_Å": 0}, "structure": {"cell": {"a": 7.014, "b": 12.009, "c": 6.941, "beta": 107.4}, "sites": [["Fr", "2a", 0, 0, 0], ["Tl", "2d", 0, 0.5, 0.5], ["Tl", "4g", 0, 0.3324, 0], ["Tl", "4h", 0, 0.1733, 0.5], ["F", "4i", 0.3226, 0, 0.8055], ["F", "8j", 0.215, 0.3227, 0.7117]], "relaxed_in": "r²SCAN", "starting_structure": "a guess, made by putting other elements into another crystal's structure, with its cell estimated from like compounds, by learned potentials and a fit to DFT's volumes"}, "ground_state": {"method": "r²SCAN", "program": "dft", "energy_above_hull_meV_per_atom": 48, "magnetic_order": "none"}, "notes_on_the_results": {"notes": ["Without the coupling, neither edge is a threefold level that lies clear of the other bands, so no split-off energy is given."]}, "run_times": {"this_property": ["r²SCAN+SOC single point with band energies (12 atoms, 36 k-points, with a search for the band edges over many further k-points): 3.8 min on 16 vCPUs (Intel Xeon)."]}}